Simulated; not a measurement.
{"formula": "SrCdP4O12", "space_group": "P2_1/c", "property": "Bader charges", "method": {"name": "r²SCAN, with Bader's analysis of the density", "program": "our DFT code", "known_error": "In our tests on over 100 crystals, our DFT code's and VASP's mean charges of an element differed by 0.01 e in the median, and by about 0.3 e at most, in perchlorates, where our DFT code's match a calculation with all the electrons."}, "notes": ["Sites are numbered by element in the order of the structure's list, and are given only where an element's atoms differ by 0.05 e or more.", "A Bader charge is not an oxidation state: in a salt it's usually smaller, and in an alloy it also counts how the atoms share the space.", "Our own script averages the atoms' charges, and gives any maximum of the density on a bond between two like atoms of a non-metal or metalloid to those atoms.", "The remaining notes are on the crystal's structure and ground state.", "The gap in r²SCAN is typically 20 to 30% too narrow, by our tests."], "values": {"mean_charges_e": {"Sr": 1.73, "Cd": 1.49, "P": 3.88, "O": -1.56}, "charges_of_unlike_sites_e": {"O1": -1.53, "O2": -1.61, "O3": -1.57, "O4": -1.54, "O5": -1.6, "O6": -1.53, "O7": -1.53, "O8": -1.61, "O9": -1.53, "O10": -1.54, "O11": -1.53, "O12": -1.61}, "mean_basin_volumes_Å3": {"Sr": 17.4, "Cd": 14.9, "P": 2.8, "O": 16.0}}, "structure": {"cell": {"a": 7.095, "b": 9.073, "c": 16.327, "beta": 114.82}, "sites": [["Sr", "4e", 0.1504, 0.1065, 0.1341], ["Cd", "4e", 0.3459, 0.742, 0.8456], ["P", "4e", 0.0899, 0.099, 0.3201], ["P", "4e", 0.2752, 0.7444, 0.5447], ["P", "4e", 0.3051, 0.1577, 0.9384], ["P", "4e", 0.3099, 0.5106, 0.1758], ["O", "4e", 0.01, 0.7068, 0.2552], ["O", "4e", 0.0738, 0.503, 0.1613], ["O", "4e", 0.1425, 0.646, 0.5711], ["O", "4e", 0.1757, 0.0383, 0.8809], ["O", "4e", 0.1968, 0.1822, 0.4142], ["O", "4e", 0.2019, 0.7307, 0.9455], ["O", "4e", 0.2412, 0.5012, 0.8062], ["O", "4e", 0.2975, 0.5952, 0.0881], ["O", "4e", 0.3637, 0.1453, 0.6663], ["O", "4e", 0.381, 0.1453, 0.0388], ["O", "4e", 0.4372, 0.5939, 0.2598], ["O", "4e", 0.4941, 0.1828, 0.9101]], "relaxed_in": "r²SCAN", "starting_structure": "a calculated one from the Materials Project"}, "ground_state": {"method": "r²SCAN", "program": "our DFT code", "energy_above_hull_meV_per_atom": 0, "magnetic_order": "none"}, "run_times": {"this_property": ["Our DFT code, r²SCAN single point with Bader charges (72 atoms, 40 k-points): 73 s on 16 vCPUs (AMD EPYC)."]}}